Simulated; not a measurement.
{"title": "Infrared bands before and after a step. First ligand exchange, on hydroxylated monoclinic HfO₂(-111), with 2.3 terminal OH and 2.3 bridging OH per nm²: Si₂Cl₆ binds at O–H and loses Cl as HCl", "sort": "first ligand exchange", "process": "Steps of this sort occur in a precursor's half-cycle of atomic layer deposition. These molecules and this surface are one of many combinations that were calculated for comparison, and need not be a working process.", "equation": "O–H* + Si₂Cl₆ → O–Si(SiCl₃)Cl₂* + HCl", "notation": "A star marks what is bound to the surface. SiCl₃ is trichlorosilyl.", "surface": "hydroxylated monoclinic HfO₂(-111), with 2.3 terminal OH and 2.3 bridging OH per nm²", "molecules": ["Si₂Cl₆, hexachlorodisilane (HCDS)", "HCl, hydrogen chloride"], "series": [{"series": "on several surfaces: Si₂Cl₆ binds at X–H and loses Cl as HCl", "what_changes": "the surface", "here": "hydroxylated monoclinic HfO₂(-111), with 2.3 terminal OH and 2.3 bridging OH per nm²"}, {"series": "on hydroxylated monoclinic HfO₂(-111), with 2.3 terminal OH and 2.3 bridging OH per nm²: a precursor of Si binds at O–H and loses Cl as HCl", "what_changes": "the rest of the precursor", "here": "Si₂Cl₆"}, {"series": "on hydroxylated monoclinic HfO₂(-111), with 2.3 terminal OH and 2.3 bridging OH per nm²: Si₂Cl₆ loses one Cl after another, the first as it arrives from the gas", "what_changes": "the number of ligands already lost", "here": 0}], "method": {"structures": "The slab was cut from the bulk crystal, with 3 trilayers, of which the lowest is held. Water was split on it, at places that were sought with the learned potential PET-MAD and ranked in r²SCAN+rVV10. Its back has the same ending, which is held too. The cell has r²SCAN+rVV10's own lattice constants. A terminal OH can lean over to bridge two Hf at almost no change of energy, so an adsorbate can move it. On the like face of ZrO₂ every OH is bridging. A learned potential (or in a few steps a rule) proposed the step's product, and r²SCAN+rVV10 in our DFT code relaxed it and the surface before the step. Lower forms may exist. The periodic cell is 11.87 by 12.09 Å at 114°, with about 10 Å of vacuum along z. For this record each method relaxed all but the 45 held atoms again, in that same cell, by our quasi-Newton optimiser on VASP's forces, to 0.015 eV/Å unless a doubt says otherwise.", "dft": "Plane-wave PAW DFT in VASP 6.6.1, with a cutoff of 520 eV, the Γ point alone, Gaussian smearing of 0.01 eV, a dipole correction, and no spin unless a note says so. A value is r²SCAN+rVV10's unless it names another method.", "vibrations": "Each method's force constants are from central differences of its forces, at ±0.03 Å, or ±0.015 Å for an H on C, N, O, F or another H. Only the atoms whose positions are listed move: the added and the reacting groups, some other groups whose bond to H the step stretches, shortens or turns, and some of the atoms that hold them. The others are held in place, and atoms that a translation of the slab relates share their constants.", "bands": "A band gathers nearby modes with one assignment, and gives their summed intensity and their mean wavenumber, weighted by the intensities of r²SCAN+rVV10's modes. Another method's modes, and those with every moving H replaced by D, are matched by overlap, and left out where that is poor. Modes under 300 cm⁻¹ aren't given, nor the slab's own, nor most that are dark because like groups move out of phase. A band's coupling is the kinetic energy that the held neighbours would have as free masses, as a share of its own. It's stated from 4%, where the band is less sure, and the band is left out from 8%, or from 30% for a ligand's own motion. Some that are given still lie among the slab's own phonons, and would mix with them.", "assignments": "Our code makes the assignments, by each bond's share of the potential energy and the bends' kinetic energies. Shares are rough for bends, and for bonds in a ring or a bridge, so a name with a share under half is unsure too. “On” lists a group's bonded neighbours, and a dash says nothing of a bond's order. Symmetric and antisymmetric compare a bridge's bonds to like atoms, and otherwise the like bonds of the atom that is named first. A skeletal bend changes the directions of the named atom's bonds to heavy atoms. Its share is scaled down above 1100 cm⁻¹, where such motion is mostly recoil. A group is called hydrogen-bonded if its H points towards a C, N, O or F within 2.2 Å, and weakly so within 2.6 Å. Those limits are 2.3 and 2.9 Å for a heavier chalcogen or halogen, and 1.8 and 2.05 Å for a hydride. A force constant is the Cartesian one between the bond's two atoms, along the bond, and not a valence one.", "intensities": "An intensity is the usual double-harmonic one, per mole of cells, for only the named directions of the field. The normal one is from the slope of the whole cell's dipole, so it includes the slab's screening, and is that for a field in the vacuum. That slope is found from the forces in fields of ±0.1 V/Å in PBEsol, and otherwise from the displacements. The in-plane one sums both directions, from PBEsol's Born charges by perturbation theory, with no dipole correction. These are rough on so few k-points, and what their sum misses zero by is taken off the slab's own heavy atoms.", "anharmonicity": "“With anharmonicity” is an estimate for stretches of H, which takes each bond as a Morse oscillator whose exponent is from DFT's forces at ±0.06 Å, with one exponent for all of a carbon's H. It's rough for hydrogen-bonded groups."}, "known_errors": ["Against 27 measured bands of groups on oxides and nitrides, mostly as powders or films, r²SCAN+rVV10's wavenumbers (with anharmonicity for stretches of H, and otherwise harmonic) are a median 1.5% off, or 27 cm⁻¹, with 11 too high. 25 are within 6%, and the worst is 9% off. Of 24 differences of 20 cm⁻¹ or more between like bands, 19 have the right sign, and their median error is 60%. 2 more measured bands couldn't be matched with a calculated one. 1 hadn't finished, and couldn't turn the verdict. That missed our marks, which were a median of 2.5%, nine in ten within 6%, four signs in five, and differences to 50%.", "Intensities weren't checked on surfaces. In 21 measured bands of 8 small gases, r²SCAN+rVV10's are a median 18% off, and lie between 0.7 and 1.6 times the measured ones, which are themselves unsure by 10 to 20%.", "On 10 structures, letting one more shell of atoms move moved the bands above 1200 cm⁻¹ by a median of under 0.1% (at most 0.9%), and moved or split the lower ones by a median 0.7% (at most 7.4%). The former's intensities of over 10 km/mol changed by a median of under 1% (at most 87%).", "On 10 structures, a cutoff of 800 eV with finer grids (or on a metal a finer k-mesh and semicore shells) moved the bands above 1200 cm⁻¹ by a median 0.4% (at most 0.9%), and moved or split the lower ones by a median 0.2% (at most 2.1%). The former's intensities of over 10 km/mol changed by a median 3% (at most 25%).", "Wavenumbers are unscaled, and are for this one structure at rest, with its periodic images moving in phase. Overtones, Fermi resonances, line widths, temperature, other conformers and sites, and coupling to groups that are held are all left out."], "before_the_step": {"moving_atoms": "HfH₃O₄", "modes_given": "10 of 24", "bands": [{"assignment": "O–H stretch of OH on Hf", "at": "O121", "modes": 1, "harmonic_per_cm": {"r²SCAN+rVV10": 3809, "rev-vdW-DF2": 3684, "PBEsol": 3704}, "with_anharmonicity_per_cm": 3623, "harmonic_with_D_per_cm": 2772, "bond_Å": {"r²SCAN+rVV10": 0.961, "rev-vdW-DF2": 0.972, "PBEsol": 0.972}, "force_constant_eV_per_Å2": 49.7}, {"assignment": "O–H stretch of hydrogen-bonded OH on two Hf", "at": "O115 O116", "modes": 2, "harmonic_per_cm": {"r²SCAN+rVV10": 3110, "rev-vdW-DF2": 2947, "PBEsol": 2684}, "with_anharmonicity_per_cm": 2811, "harmonic_with_D_per_cm": 2269, "bond_Å": {"r²SCAN+rVV10": 0.997, "rev-vdW-DF2": 1.012, "PBEsol": 1.03}, "force_constant_eV_per_Å2": 34.0, "hydrogen_bond": "1.73 Å from H to O"}, {"assignment": "bend of OH on two Hf", "at": "O115 O116", "modes": 2, "harmonic_per_cm": {"r²SCAN+rVV10": 1084, "rev-vdW-DF2": 1075, "PBEsol": 1139}, "range_per_cm": [1081, 1089], "harmonic_with_D_per_cm": 786, "normal_intensity_km_per_mol": {"r²SCAN+rVV10": 2.0, "rev-vdW-DF2": 1.4, "PBEsol": 0.7}}, {"assignment": "bend of OH on two Hf", "at": "O115 O116", "modes": 2, "harmonic_per_cm": {"r²SCAN+rVV10": 936, "rev-vdW-DF2": 939, "PBEsol": 1015}, "range_per_cm": [923, 943], "harmonic_with_D_per_cm": 679}, {"assignment": "bend of OH on Hf", "at": "O121", "share_percent": 79, "modes": 1, "harmonic_per_cm": {"r²SCAN+rVV10": 693, "rev-vdW-DF2": 682, "PBEsol": 689}}, {"assignment": "torsion of OH on Hf", "at": "O121", "share_percent": 63, "mixed_with": "motion of the slab's own bonds (24%)", "coupling_percent": 5, "modes": 1, "harmonic_per_cm": {"r²SCAN+rVV10": 552, "rev-vdW-DF2": 544, "PBEsol": 553}}, {"assignment": "Hf–O stretch of OH on Hf", "at": "O121", "coupling_percent": 4, "modes": 1, "harmonic_per_cm": {"r²SCAN+rVV10": 540, "rev-vdW-DF2": 517, "PBEsol": 513}, "bond_Å": {"r²SCAN+rVV10": 2.037, "rev-vdW-DF2": 2.05, "PBEsol": 2.049}, "force_constant_eV_per_Å2": 12.6}], "strongest_left_out_for_their_coupling": ["antisymmetric Hf–O stretch of OH on two Hf", "symmetric Hf–O stretch of OH on two Hf", "Hf–O stretch of OH on two Hf"], "positions_Å": "Hf97 -3.62 9.28 13.55; O109 -1.55 8.93 14.15; O115 -5.19 6.40 14.84; O116 1.07 10.07 14.84; H118 -4.68 7.15 15.24; H119 1.59 10.83 15.24; O121 -3.91 8.69 15.47; H124 -3.13 8.65 16.02"}, "after_the_step": {"moving_atoms": "Hf₃Si₂H₂O₄Cl₅", "modes_given": "15 of 48", "bands": [{"assignment": "O–H stretch of hydrogen-bonded OH on two Hf", "at": "O115", "modes": 1, "harmonic_per_cm": {"r²SCAN+rVV10": 3480, "rev-vdW-DF2": 3294, "PBEsol": 3179}, "with_anharmonicity_per_cm": 3253, "harmonic_with_D_per_cm": 2535, "bond_Å": {"r²SCAN+rVV10": 0.979, "rev-vdW-DF2": 0.993, "PBEsol": 1.001}, "force_constant_eV_per_Å2": 41.6, "hydrogen_bond": "1.93 Å from H to O"}, {"assignment": "O–H stretch of hydrogen-bonded OH on two Hf", "at": "O116", "modes": 1, "harmonic_per_cm": {"r²SCAN+rVV10": 3249, "rev-vdW-DF2": 3065, "PBEsol": 2774}, "with_anharmonicity_per_cm": 2975, "harmonic_with_D_per_cm": 2368, "bond_Å": {"r²SCAN+rVV10": 0.99, "rev-vdW-DF2": 1.005, "PBEsol": 1.024}, "force_constant_eV_per_Å2": 36.6, "hydrogen_bond": "1.78 Å from H to O"}, {"assignment": "bend of OH on two Hf", "at": "O116", "modes": 1, "harmonic_per_cm": {"r²SCAN+rVV10": 1039, "rev-vdW-DF2": 1033, "PBEsol": 1104}, "harmonic_with_D_per_cm": 758}, {"assignment": "bend of OH on two Hf", "at": "O115", "modes": 1, "harmonic_per_cm": {"r²SCAN+rVV10": 971, "rev-vdW-DF2": 973, "PBEsol": 1008}, "harmonic_with_D_per_cm": 707, "normal_intensity_km_per_mol": {"r²SCAN+rVV10": 0.4, "rev-vdW-DF2": 0.4, "PBEsol": 0.3}}, {"assignment": "Si–O stretch of O on Hf and Si", "at": "O121", "modes": 1, "harmonic_per_cm": {"r²SCAN+rVV10": 881, "rev-vdW-DF2": 850, "PBEsol": 860}, "harmonic_with_D_per_cm": 878, "bond_Å": {"r²SCAN+rVV10": 1.641, "rev-vdW-DF2": 1.655, "PBEsol": 1.653}, "force_constant_eV_per_Å2": 23.5}, {"assignment": "bend of OH on two Hf", "at": "O116", "coupling_percent": 4, "modes": 1, "harmonic_per_cm": {"r²SCAN+rVV10": 812, "rev-vdW-DF2": 830, "PBEsol": 940}, "harmonic_with_D_per_cm": 593}, {"assignment": "Si–O stretch of O on three Hf and Si", "at": "O109", "share_percent": 28, "mixed_with": "bend of OH on two Hf (20%)", "modes": 2, "harmonic_per_cm": {"r²SCAN+rVV10": 668, "rev-vdW-DF2": 660}, "range_per_cm": [666, 681], "bond_Å": {"r²SCAN+rVV10": 1.761, "rev-vdW-DF2": 1.788, "PBEsol": 1.773}, "force_constant_eV_per_Å2": 8.9}, {"assignment": "Hf–O stretch of O on Hf and Si", "at": "O121", "share_percent": 56, "mixed_with": "antisymmetric Hf–O stretch of O on three Hf and Si (16%)", "modes": 1, "harmonic_per_cm": {"r²SCAN+rVV10": 619, "rev-vdW-DF2": 596, "PBEsol": 591}, "harmonic_with_D_per_cm": 621, "bond_Å": {"r²SCAN+rVV10": 2.049, "rev-vdW-DF2": 2.065, "PBEsol": 2.065}, "force_constant_eV_per_Å2": 9.8}, {"assignment": "antisymmetric Si–Cl stretch of Cl on Si", "at": "Cl128 Cl130 Cl131", "modes": 2, "harmonic_per_cm": {"r²SCAN+rVV10": 567, "rev-vdW-DF2": 547, "PBEsol": 560}, "range_per_cm": [562, 575], "harmonic_with_D_per_cm": 569, "bond_Å": {"r²SCAN+rVV10": 2.051, "rev-vdW-DF2": 2.066, "PBEsol": 2.056}, "force_constant_eV_per_Å2": 14.5}, {"assignment": "symmetric Si–Cl stretch of Cl on Si", "at": "Cl130 Cl131", "share_percent": 32, "mixed_with": "Hf–O stretch of O on Hf and Si (21%); Si–Si stretch of Si on three Cl and Si (17%)", "modes": 1, "harmonic_per_cm": {"r²SCAN+rVV10": 529, "rev-vdW-DF2": 509, "PBEsol": 514}, "harmonic_with_D_per_cm": 531, "bond_Å": {"r²SCAN+rVV10": 2.055, "rev-vdW-DF2": 2.07, "PBEsol": 2.059}, "force_constant_eV_per_Å2": 14.1}, {"assignment": "Hf–O stretch of O on three Hf and Si", "at": "O109", "share_percent": 41, "mixed_with": "skeletal bend at Si on two Cl, two O and Si (16%)", "coupling_percent": 4, "modes": 1, "harmonic_per_cm": {"r²SCAN+rVV10": 452, "rev-vdW-DF2": 439, "PBEsol": 439}, "harmonic_with_D_per_cm": 451, "normal_intensity_km_per_mol": {"r²SCAN+rVV10": 1.8, "rev-vdW-DF2": 2.0, "PBEsol": 1.2}, "bond_Å": {"r²SCAN+rVV10": 2.344, "rev-vdW-DF2": 2.332, "PBEsol": 2.33}}, {"assignment": "symmetric Si–Cl stretch of Cl on Si", "at": "Cl128 Cl130 Cl131", "share_percent": 29, "mixed_with": "Hf–O stretch of O on three Hf and Si (18%); skeletal bend at Si on two Cl, two O and Si (15%)", "modes": 1, "harmonic_per_cm": {"r²SCAN+rVV10": 414, "rev-vdW-DF2": 400, "PBEsol": 403}, "harmonic_with_D_per_cm": 413, "bond_Å": {"r²SCAN+rVV10": 2.052, "rev-vdW-DF2": 2.067, "PBEsol": 2.057}, "force_constant_eV_per_Å2": 14.4}, {"assignment": "antisymmetric Si–Cl stretch of Cl on Hf and Si", "at": "Cl132 Cl134", "share_percent": 66, "mixed_with": "antisymmetric Hf–O stretch of O on three Hf and Si (19%)", "modes": 1, "harmonic_per_cm": {"r²SCAN+rVV10": 392, "rev-vdW-DF2": 386, "PBEsol": 390}, "harmonic_with_D_per_cm": 392, "normal_intensity_km_per_mol": {"r²SCAN+rVV10": 0.2, "rev-vdW-DF2": 1.3, "PBEsol": 1.3}, "bond_Å": {"r²SCAN+rVV10": 2.232, "rev-vdW-DF2": 2.239, "PBEsol": 2.23}, "force_constant_eV_per_Å2": 4.2}], "strongest_left_out_for_their_coupling": ["antisymmetric Hf–O stretch of O on three Hf and Si", "antisymmetric Hf–O stretch of OH on two Hf", "symmetric Hf–O stretch of OH on two Hf"]}, "difference_spectrum": {"about": "r²SCAN+rVV10's harmonic spectrum of the moving groups alone, after the step less before, for a field along the normal, with Gaussian lines 20 cm⁻¹ wide at half height. These are its largest peaks above 1150 cm⁻¹ that come from the bands given, each as the km/mol of one line of the same height. A band that only shifts makes a loss beside a gain, though one of the two can be too low or too weak to be listed. Gases aren't included. Nor are any groups that were held, whose intensities can change by as much or more, as an adsorbate screens or turns them.", "peaks": [{"per_cm": 3809, "mostly": "O–H stretch of OH on Hf"}, {"per_cm": 3480, "mostly": "O–H stretch of hydrogen-bonded OH on two Hf"}, {"per_cm": 3249, "mostly": "O–H stretch of hydrogen-bonded OH on two Hf"}, {"per_cm": 3110, "mostly": "O–H stretch of hydrogen-bonded OH on two Hf"}], "held_groups": "By PBEsol's forces in fields of ±0.1 V/Å, and with each bond as a local mode, the held bonds' stretches' summed normal intensity goes from 62 to 48 km/mol for 3 O–H."}, "run_times": ["r²SCAN+rVV10 relaxation in VASP, after a rough warm-up in PBEsol, 3 runs (126 to 132 atoms): 1,582 to 7,788 s each on 32 vCPUs (AMD EPYC).", "r²SCAN+rVV10 force constants and dipole derivatives by finite differences in VASP, after a rough warm-up in PBEsol, 8 runs (126 to 132 atoms): 2,249 to 14,358 s each on 32 vCPUs (AMD EPYC).", "rev-vdW-DF2 relaxation in VASP, after a rough warm-up in PBEsol, 3 runs (126 to 132 atoms): 1,130 to 11,230 s each on 16 vCPUs (AMD EPYC).", "rev-vdW-DF2 force constants and dipole derivatives by finite differences in VASP, after a rough warm-up in PBEsol, 6 runs (126 to 132 atoms): 1,731 to 19,281 s each on 16 vCPUs (AMD EPYC, Intel Xeon).", "PBEsol relaxation in VASP, after a rough warm-up in PBEsol, 3 runs (126 to 132 atoms): 1,282 to 9,622 s each on 16 vCPUs (AMD EPYC, Intel Xeon).", "PBEsol force constants and dipole derivatives by finite differences in VASP, after a rough warm-up in PBEsol, 6 runs (126 to 132 atoms): 1,556 to 15,135 s each on 16 vCPUs (AMD EPYC, Intel Xeon).", "PBEsol Born charges by perturbation theory in VASP, after a rough warm-up in PBEsol, 2 runs (126 to 132 atoms): 4,742 to 14,161 s each on 16 vCPUs (AMD EPYC, Intel Xeon).", "PBEsol forces in two fields along the normal in VASP, after a rough warm-up in PBEsol, 2 runs (126 to 132 atoms): 695 to 1,029 s each on 16 vCPUs (AMD EPYC)."]}